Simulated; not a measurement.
{"formula": "BaIn2Ge", "space_group": "Cmcm", "property": "plasma frequency and Fermi velocity", "method": {"name": "r²SCAN", "program": "The DFT code and BoltzTraP2 26.3.1", "known_error": "In our tests on 28 metals, its plasma frequencies missed the measured ones by 13% in the median and were mostly too high, most of all in the magnets Fe and FeSn, at 1.7 and 2.6 times the measured."}, "notes": ["BoltzTraP2 interpolated the bands from 402 irreducible k-points. The sums over the Fermi surface are at 300 K, without spin–orbit coupling. The plasma frequency is Drude's, unscreened. All electrons are taken to have one mean free path λ, which isn't calculated. Correlations that make electrons heavier are left out."], "structure": {"cell": {"a": 5.22, "b": 18.982, "c": 4.873}, "sites": [["Ba", "4c", 0, 0.1079, 0.25], ["In", "4c", 0, 0.4649, 0.25], ["In", "4c", 0, 0.7541, 0.25], ["Ge", "4c", 0, 0.3228, 0.25]], "relaxed_in": "r²SCAN", "starting_structure": "a calculated one from the Alexandria database"}, "values": {"plasma_frequency_eV": 3.04, "rms_fermi_velocity_1e5_m_per_s": 5.6, "resistivity_times_mean_free_path_1e-16_ohm_m2": 33.9, "lowest_plasma_frequency_eV": 1.5, "highest_plasma_frequency_eV": 3.78, "resistivity_times_mean_free_path_along_best_axis_1e-16_ohm_m2": 24.5, "resistivity_times_mean_free_path_along_worst_axis_1e-16_ohm_m2": 110}, "ground_state": {"method": "r²SCAN", "program": "dft", "energy_above_hull_meV_per_atom": 92, "magnetic_order": "none"}, "notes_on_the_results": {"notes": ["The plasma frequency is 3.78 eV along a, 3.34 along c and 1.50 along b, with a root mean square of 3.04. On their own k-mesh, these sums have 0.34 states per eV and atom at the Fermi level.", "The resistivity times λ is 24.5 × 10⁻¹⁶ Ω m² along c, 25.9 along a and 110 along b, with a harmonic mean of 33.9."]}, "run_times": {"this_property": ["r²SCAN single point with band energies (8 atoms, 224 k-points, bands at 65 k-points): 19 s on 4 vCPUs (AMD EPYC).", "r²SCAN single point with band energies, 4 runs (8 atoms, 224 k-points): from 12 s (bands at 162 k-points) to 23 s (bands at 320 k-points) on 16 vCPUs (AMD EPYC), summing to 70 s.", "BoltzTraP2, band interpolation and Boltzmann transport, 3 runs (8 atoms, 5 bands): from 3 s (65 irreducible k-points) to 5 s (402 irreducible k-points) on 4 vCPUs (AMD EPYC), summing to 12 s.", "Together these used 21 vCPU-minutes."]}}